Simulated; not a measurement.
{"formula": "RbZnIBr2", "space_group": "P2_1/m", "property": "Bader charges", "method": {"name": "r²SCAN+rVV10, with Bader's analysis of the density", "program": "our DFT code", "known_error": "In our tests on over 100 crystals, our DFT code's and VASP's mean charges of an element differed by 0.01 e in the median, and by about 0.3 e at most, in perchlorates, where our DFT code's match a calculation with all the electrons."}, "notes": ["A Bader charge is not an oxidation state: in a salt it's usually smaller, and in an alloy it also counts how the atoms share the space.", "Our own script averages the atoms' charges, and gives any maximum of the density on a bond between two like atoms of a non-metal or metalloid to those atoms.", "The values leave out spin–orbit coupling.", "The remaining notes are on the crystal's structure and ground state.", "The gap of a halide in r²SCAN+rVV10 is typically 25 to 35% too narrow, by our tests.", "With spin–orbit coupling a gap in r²SCAN+rVV10 is usually too narrow, so it needn't be nearer the real one than the gap without."], "values": {"mean_charges_e": {"Rb": 0.86, "Zn": 0.95, "I": -0.57, "Br": -0.62}, "mean_basin_volumes_Å3": {"Rb": 30.4, "Zn": 14.0, "I": 56.9, "Br": 38.0}}, "structure": {"cell": {"a": 7.85, "b": 6.133, "c": 7.783, "beta": 102.48}, "sites": [["Rb", "2e", 0.1939, 0.25, 0.3002], ["Zn", "2e", 0.4256, 0.25, 0.8434], ["I", "2e", 0.0933, 0.25, 0.7674], ["Br", "2e", 0.5749, 0.25, 0.1422], ["Br", "2e", 0.5953, 0.25, 0.6308]], "relaxed_in": "r²SCAN+rVV10", "starting_structure": "a calculated one from the Alexandria database"}, "ground_state": {"method": "r²SCAN+rVV10", "program": "our DFT code", "energy_above_hull_meV_per_atom": 43, "magnetic_order": "none"}, "repeats": [{"of": "Bader's analysis", "report": ["The program critic2 divided VASP's r²SCAN+rVV10 density of our DFT code's structure among the atoms by Bader's method.", "Bader charges, in e, as each element's mean: Rb +0.86, Zn +0.94, I −0.57 and Br −0.62."]}], "notes_on_the_results": {"notes": ["The basins leave out 3% of the cell, where the density is under 0.001 electrons per bohr³."]}, "run_times": {"this_property": ["Our DFT code, r²SCAN+rVV10 single point with Bader charges (10 atoms, 96 k-points): 39 s on 4 vCPUs (Intel Xeon)."]}}